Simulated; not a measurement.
{"formula": "MoO3", "space_group": "Pna2_1", "property": "point defect", "of": {"defect": "interstitial Mo"}, "method": {"name": "r²SCAN supercell at one k-point, searched from several starting structures in PBEsol, relaxed in VASP, given its energies by single points in our DFT code, corrected for its size, and set against HSE06's band edges", "program": "VASP 6.6.1 for the supercells' structures, with our DFT code for their energies, our DFT code for the band edges and the permittivity, and pydefect 0.10.1 for the correction", "known_error": "This sort of defect wasn't checked systematically, but donors' levels deeper than 0.1 eV were 0.4 eV from measured ones on average, and anion vacancies' 0.6 eV; formation energies were 0.5 eV off for Schottky and Frenkel pairs, nearly all in halides, and a like calculation of neutral oxygen vacancies was 0.8 eV off. All those tests but the oxygen vacancies' had VASP's energies for the supercells, and not our DFT code's. The cells weren't relaxed again in our DFT code, which would usually change the energies only slightly."}, "notes": ["Charges from +6 to +2 were calculated, in a supercell of 64 atoms whose images lie 10.6 Å apart. There, at one mean-value k-point, away from Γ, VASP relaxed 16 defect structures with PBEsol, and then, with r²SCAN, the best at each charge that the defect held. A relaxation stops, often at its first step in the second functional, once it is predicted to gain under 4 meV more in the first or 8 meV in the second, and that gain is counted. One that runs out of steps may have up to 50 meV left. The size correction (after Kumagai and Oba) uses a static permittivity of 10 to 125 by axis.", "The remaining notes are on the crystal's structure and ground state.", "The gap in r²SCAN is typically 20 to 30% too narrow, by our tests."], "caution": "Some of these results are doubtful; see the notes after them.", "structure": {"cell": {"a": 5.587, "b": 5.423, "c": 7.163}, "sites": [["Mo", "4a", 0.0834, 0.006, 0], ["O", "4a", 0.0083, 0.9309, 0.2479], ["O", "4a", 0.1987, 0.2867, 0.4594], ["O", "4a", 0.2488, 0.271, 0.0362]], "relaxed_in": "r²SCAN", "starting_structure": "a calculated one from the Materials Project"}, "values": {"host_band_gap_eV": 3.08, "stable_charges": [6, 5], "further_charges_may_be_stable": true, "transition_levels": [{"charges": "+6/+5", "above_valence_band_eV": null, "below_conduction_band_eV": null}], "formation_energy_with_fermi_level_at_valence_band_top_eV": {"+6": -12.29, "+5": null}, "formation_energy_with_fermi_level_in_mid_gap_eV": -3.05, "growth_for_these_energies": {"favours_the_defect": "most", "chemical_potentials_from_elements_at_0_K_eV": {"Mo": -4.6}, "in_equilibrium_with": ["solid Mo₉O₂₆ from the Materials Project"]}, "opposite_growth": {"chemical_potentials_from_elements_at_0_K_eV": {"Mo": -4.98}, "in_equilibrium_with": ["O₂ gas at 1000 K and 1 bar"], "adds_to_formation_energy_eV": 0.38}, "unpaired_electrons": {"+6": 0, "+5": 1}}, "ground_state": {"method": "r²SCAN", "program": "our DFT code", "energy_above_hull_meV_per_atom": 0, "magnetic_order": "none"}, "notes_on_the_results": {"notes": ["Aligned by the mean electrostatic potential, HSE06's valence-band top lies 0.65 eV below r²SCAN's, and its conduction-band bottom 0.24 eV above r²SCAN's, whose gap is 2.19 eV with the supercell's settings. Unless it is said below, a deep level stays put while those edges move, so its depth changes by that edge's shift.", "The formation energies and levels are from single points in our DFT code with r²SCAN, at the same k-point, on the structures that VASP relaxed: the perfect cell's and the defect's at charges of +6, +5, +4, +3 and +2, and also as the trapped electron distorts it. The elements' energies are our DFT code's too, as the chemical potentials are. The structures, the spins, the orbitals that decide which states count, the band masses and the relaxation that follows a capture are VASP's. So are r²SCAN's own gap and band edges above.", "It isn't known whether the defect can turn negative.", "At a charge of +6, it has 5 O at 1.74 to 2.09 Å, and one O atom has moved 1.0 Å towards it. At a charge of +5 the defect has the localised electron. 55% of its orbital is on one Mo, with 15% in all on two more Mo nearby. The first Mo's 6 bonds to O, of 1.69 to 2.26 Å, change by between −0.09 and +0.11 Å.", "From its element at 0 K, whatever else that would form, it costs 4.60 eV less.", "The following capture's numbers are only for information, and aren't settled, since the energy of one of its two charges isn't. At a charge of +5 the defect can capture a hole from the valence-band top, which frees 2.03 eV. The atoms then move, by 3.8 amu^½ Å in mass-weighted distance, and give 0.74 eV to phonons, so the emission peaks at 1.29 eV. Of that relaxation, 0.29 eV is the correction for the cell's size, mostly for the ions' polarisation beyond it. The motion and its forces are only those within the cell. By the forces that set off that motion, the phonons' mean energy is 79 meV, and so the Huang–Rhys factor is 9.4. That makes the band 0.57 eV wide at half its height in the cold, and 0.59 eV at 300 K. The two states' parabolas cross 0.57 eV up, which is the classical barrier to capture without light. Any error in HSE06's gap passes into these energies.", "At a charge of +4 at least one starting structure didn't settle, or rearranged the whole cell, and is left out. Where Mo has a partly filled d or f shell, its levels are less sure, since r²SCAN misplaces such a shell. At a charge of +6 the correction for the cell's size is 2.6 eV. It takes the charge as a point, and hasn't been tested here at so high a charge, so what rests on that state is less sure than usual.", "These further numbers aren't settled. States at a charge of +4, +3 and +2 aren't counted, since this method can't put a further, loosely held electron on the same footing as the trapped first one. If they are counted, then by r²SCAN's own states, at +6, +5, +4, +3 and +2, without the trapped one, the metastable (+4/+3) lies 0.92 eV below the conduction-band bottom, (+5/+3) lies 0.53 eV below the conduction-band bottom, the metastable (+5/+4) lies 0.14 eV below the conduction-band bottom and (+3/+2) lies 0.20 eV inside the conduction band. A carrier in a wide orbital is counted from its band edge there, and moves with it from r²SCAN to HSE06. The energy of so spread an electron depends on the cell. At its one k-point, the perfect crystal's lowest empty level lies 0.34 eV above the conduction-band bottom.", "At a charge of +5 the electron settles deeply on Mo, whose empty d levels r²SCAN may put far too low, so that charge's energy and levels aren't settled. Whether a charge more negative than +5 is stable isn't known, since that turns on an energy that this method can't give.", "These numbers aren't settled, and are only for information. With the Fermi level at the valence-band top, the formation energy came out at −10.26 eV at a charge of +5, −7.43 eV or less at +4, −4.61 eV or less at +3, −1.67 eV or less at +2, 1.35 eV or less at +1 and 4.41 eV or less at 0. A bound isn't a run's energy, but that of the next charge with a weakly bound carrier added. A localised carrier's energy is from an orbital of the distorted cell without it, and moves with its band edge from r²SCAN to HSE06. Counted from the valence-band top, the runs put the level (+6/+5) at 2.03 eV.", "O₂ is taken as no richer than at 1000 K and 1 bar, and all else is at 0 K. With the Fermi level less than 2.05 eV above the valence-band top its energy is below zero, so it would form until it had pushed the Fermi level back.", "The size correction reaches 2.6 eV, so the energy at a charge of +6 is less sure. Each charge's spin was chosen at a k-point that splits degenerate levels, and in PBEsol unless another came close there, so a higher one may be the true one. Only its likeliest places were calculated, so a lower one may have been missed. Only the nearest neighbours are listed, so longer bonds may be left out. In such a compound of Mo, HSE06's gap may be too wide as well as too narrow, and the levels' depths err with it. The edges' error also passes into the formation energies of charged states, and of those with a shallow or localised carrier.", "The remaining notes are on the crystal's structure and ground state.", "The crystal's relaxation began in space group Pc with 16 atoms in the primitive cell, and ended within 0.03 Å of the higher symmetry of space group Pna2_1."]}, "run_times": {"this_property": ["Our DFT code, r²SCAN single point (16 atoms, 48 k-points): 7 s on 4 vCPUs (AMD EPYC).", "Our DFT code, HSE06 single point with band energies (16 atoms, 54 k-points, bands at 3 k-points): 83 s on 16 vCPUs (AMD EPYC).", "Our DFT code, r²SCAN single point with band energies (16 atoms, 96 k-points, bands at 4 k-points): 16 s on 4 vCPUs (AMD EPYC).", "Our DFT code, r²SCAN DFPT Γ-point phonons, permittivity and Born charges with their ground state (16 atoms, 72 k-points, further k-points of its own for the field's response): 53 s on 16 vCPUs (AMD EPYC).", "Our DFT code, r²SCAN DFPT Γ-point phonons with their ground state (16 atoms, 280 k-points): 2.0 min on 16 vCPUs (AMD EPYC).", "pydefect, finite-size charge corrections, 30 runs: 2 to 8 s each on 4 vCPUs, summing to 98 s.", "Our DFT code, r²SCAN single point, 7 runs (1 k-point): from 14 s (64 atoms) to 35 s (65 atoms, spin-polarised, charged cell) on 4 vCPUs (Intel Xeon), summing to 2.5 min.", "Our DFT code, r²SCAN single point with band energies (16 atoms, 96 k-points, bands at 14 k-points): 21 s on 4 vCPUs (Intel Xeon).", "Its runs, timed or not, include those on the perfect crystal, and any on an element, but not those behind its hull of competing phases."]}}